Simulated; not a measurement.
{"formula": "CaLaAsSe", "space_group": "R3m", "property": "dielectric response", "method": {"name": "r²SCAN perturbation theory for the field, and r²SCAN+rVV10 finite displacements for the vibrations, at 0 K", "program": "dft", "known_error": "In our tests against measurements, in r²SCAN, electronic permittivities of main-group and closed-shell compounds were typically 4% too high (65 crystals), and static ones under 20 were 4% off (85, mostly measured at room temperature)."}, "notes": ["In our tests on crystals that have gaps under 1.5 eV and no Pb or Bi, the electronic permittivity was up to 40% off.", "The indices and the reflectance, at normal incidence, hold well below the gap and above the vibrations, and the polarisability is by Clausius and Mossotti's relation. A single permittivity is a mean over directions, and the single index and the reflectance follow from the mean electronic permittivity. The principal indices are listed lowest first, and the birefringence is their spread.", "Tensors have x along a and y in the plane of a and b, and a Born tensor is that of the atom at its site's listed position, with a row for each direction of the field.", "The listed frequencies are harmonic, at Γ and transverse, with each degenerate set given once. Stability away from Γ wasn't calculated.", "The static permittivity is for a cell that keeps its shape, so it leaves out any part from a piezoelectric strain."], "caution": "Some of these results are doubtful; see the notes after them.", "values": {"static_permittivity": 18.3, "electronic_permittivity": 8.13, "ionic_permittivity": 10.2, "refractive_index": 2.85, "principal_refractive_indices": [2.738, 2.907, 2.907], "birefringence": 0.169, "reflectance_below_the_gap": 0.231, "electronic_polarisability_Å3_per_formula_unit": 18.8, "static_permittivity_tensor": [[19.6, 0, 0], [0, 19.6, 0], [0, 0, 15.7]], "electronic_permittivity_tensor": [[8.45, 0, 0], [0, 8.45, 0], [0, 0, 7.49]], "born_charges_e": [{"site": "Ca", "mean": 2.43, "tensor": [[2.26, 0, 0], [0, 2.26, 0], [0, 0, 2.75]]}, {"site": "La", "mean": 3.9, "tensor": [[4.33, 0, 0], [0, 4.33, 0], [0, 0, 3.05]]}, {"site": "As", "mean": -3.48, "tensor": [[-3.78, 0, 0], [0, -3.78, 0], [0, 0, -2.87]]}, {"site": "Se", "mean": -2.85, "tensor": [[-2.82, 0, 0], [0, -2.82, 0], [0, 0, -2.92]]}], "infrared_active_frequencies_cm-1": [108, 134, 143, 170, 174, 216], "permittivity_that_each_adds": [3.09, 0.06, 1.95, 4.31, 0.42, 0.36], "other_optical_frequencies_cm-1": [], "highest_polar_longitudinal_frequency_cm-1": 248}, "structure": {"cell": {"a": 4.316, "c": 20.843}, "sites": [["Ca", "3a", 0, 0, 0], ["La", "3a", 0, 0, 0.4926], ["As", "3a", 0, 0, 0.7477], ["Se", "3a", 0, 0, 0.2493]], "relaxed_in": "r²SCAN+rVV10", "starting_structure": "a calculated one from the Alexandria database"}, "ground_state": {"method": "r²SCAN+rVV10", "program": "dft", "energy_above_hull_meV_per_atom": 67, "magnetic_order": "none"}, "notes_on_the_results": {"notes": ["The least direct gap is only 1.44 eV in r²SCAN+rVV10, whose gaps are usually too narrow, so the electronic permittivity and the figures that grow with it may be too large. In our tests r²SCAN's ε∞ was 7% above measurement in GaAs, but 29% in Cu₂O, whose band edge has d states.", "Of the 10.2 that the ions add to the mean permittivity, 4.31 comes from the vibration at 170 cm⁻¹ (kinetic energy 57% Ca and 37% As), 3.09 from that at 108 cm⁻¹ (46% Se and 45% La) and 1.95 from that at 143 cm⁻¹ (65% Se and 30% La). The polar vibrations' mean frequency, weighted by what each adds and taken over inverse squares, is 138 cm⁻¹.", "The lowest optical vibration's kinetic energy is 46% Se and 45% La, and the highest one's 83% Ca and 15% La.", "The remaining notes are on the crystal's structure and ground state.", "At its size, the gap in r²SCAN+rVV10 is typically 20 to 40% too narrow, by our tests, and can be under half the real one."]}, "run_times": {"this_property": ["r²SCAN+rVV10 finite-difference Γ-point phonons with their ground state (4 atoms, 196 k-points): 14 s on 16 vCPUs (AMD EPYC).", "r²SCAN DFPT permittivity and Born charges with their ground state (4 atoms, 196 k-points, further k-points of its own for the field's response): 36 s on 4 vCPUs (AMD EPYC).", "Together these used 6.1 vCPU-minutes."]}}